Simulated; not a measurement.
{"step": "SiH4* → SiH3* + H*", "covered_by": "CH3O*, 12 in the cell, or 7.9 a nm²", "face": "TaSi₂(10-12)", "about": "Part of a network of reactions for the thermal atomic layer deposition of TaSi2 on itself. The slab was cut from the crystal at rev-vdW-DF2's lattice (a = 4.800, c = 6.586 Å), and is 7.6 Å thick, with its lowest 52% of atoms held and Si outermost. In rev-vdW-DF2 it had the lowest surface energy of 24 endings of 6 low-index faces that aren't polar, each in its smallest cell, at chemical potentials midway between those of the film's equilibria with its two neighbouring solids. In rev-vdW-DF2's tests of this slab with Cl, CO and an adatom, a finer k-mesh than the energies' moved an energy of adsorption by up to 0.009 eV (0.6%), a wider cell (where the site was the same) by 0.01 eV (0.7%), and more held layers by 0.06 eV (3.8%), where the percentages are of those energies' mean size.", "method": "Plane-wave PAW DFT in our DFT code. rev-vdW-DF2 made the structures and vibrations, from starts that learned potentials proposed, and r²SCAN+rVV10, optB88-vdW and RPBE are single points on those structures. optB88-vdW is close kin to rev-vdW-DF2, so their agreement shows little. RPBE has no dispersion, so it binds large fragments too weakly, to the slab and to each other. A star marks what is adsorbed. Energies are electronic, with no zero-point energy unless they say so. PET-MAD ran with D3 dispersion. The slab is Ta27Si60, with its lowest 45 atoms held, in a cell of 1.53 nm² by 25 Å, with a dipole correction. Its k-mesh is 2×2 shifted for structures and 3×3 shifted for energies, which are extrapolated from a Gaussian smearing of 0.2 eV. Each energy had a search for lower electronic states. rev-vdW-DF2's also tested for a magnet, and the other methods have spin only where it found one. In a bond or a structure the slab's atoms are marked (s) and the layer's (l), and z is from the slab's highest atom under the layer alone. Atoms count as bonded within 1.22 times the sum of their covalent radii plus 0.1 Å, and hollows of different stacking aren't told apart. Wavenumbers are with the slab held still, so by the reduced mass the stretch of a bond to one of its atoms is too low, by up to about half where that atom is much the lighter. The layer is held still too, so the stretch of a heavy atom's bond to one of its light atoms can be several times too low. The layer's copies are spectators, and whatever the equation names is added to them. Every structure has that same count, which stay whole on the slab but are arranged anew, and its energy is taken against the layer alone, as its own search arranged it, which needn't be the lowest way. What is added can squeeze the spectators into the rest of a small cell, which can cost more than on a wide face at this coverage. Only a metal atom that is added, bare or in a complex, may bond to spectators, and not if one of its ligands is their like. Any other bond to one counts as another species, and so as another step. Whether such a layer would form, or last at a process's temperature, isn't tested here. Each reactant and product is at its lowest found, in a cell of its own with the whole layer. But SiH4* was sought by landing the free molecule, so a lower form may lie behind a barrier. A path may pass through such a form, and the values still count from the given one.", "the_layer_alone_in_rev-vdW-DF2": {"copies_by_their_bonds": {"O to 1 Si and 1 Ta": 7, "O to 1 Si": 5}, "it_rebuilds_the_face": "It moves atoms of the slab by up to about 1.5 Å."}, "search": "The learned potential PET-MAD began 18 scans and 40 guesses with the bonds half made, tried tops in 80 further arrangements of the spectators, and refined the lowest. DFT tried 2 of its lowest paths, and a lower one may exist. Moves between sites, of the spectators too, are taken to be faster than the step.", "known_errors": ["Against 15 barriers of small molecules on Ru, Rh, Ir and NiAl, derived from measurements (three are those of functionals that match molecular beams, one of them RPBE), the mean absolute error was 0.41 eV (46% of the mean size) in rev-vdW-DF2, 0.50 (55%) in r²SCAN+rVV10, 0.35 (39%) in optB88-vdW and 0.16 (18%) in RPBE. On average rev-vdW-DF2 put the 7 from the gas 0.56 eV (77%) too low, the 5 splittings on the surface 0.29 eV (31%) too low and the 3 recombinations 0.28 eV (22%) too high. In rev-vdW-DF2, 29 differences between them of over 0.2 eV (0.87 on average) were 58% off, and 86% had the right sign. So rev-vdW-DF2 missed our pass mark (0.2 eV and 25%, with differences under 50% off and 85% right in sign). RPBE met it. Trends between faces are barely tested. No measured case had a halogen, a precursor or a large ligand, or was on Mo or a silicide.", "That check is of clean faces. Among spectators only two values were checked, water's binding among O on Ru and CO's barrier to burning among O on Rh (with 0.44 of a layer, against the measured 0.5), and the mean absolute error was 0.18 eV (20% of the mean size) in rev-vdW-DF2, 0.33 (37%) in r²SCAN+rVV10, 0.18 (21%) in optB88-vdW and 0.27 (30%) in RPBE. These are too few for a pass.", "A lower arrangement may exist. A fragment that is no step's reactant has seldom had such a start.", "Of 161 random states and tops on covered faces, a search twice as long from another seed found one lower by over 0.1 eV for 29 (18%), by 1.12 eV at most, and only a higher one for 25. It found one for 1 of the 2 that had none.", "In 14 random cases with no spin in the narrower cells, VASP's r²SCAN+rVV10 gave the saddles' heights over their two ends within 0.008 eV of this program's on average (1.0% of their mean size), and 0.04 eV at worst."], "outcome": "The top is a saddle that was converged on DFT's forces, with a negative curvature along its mode. DFT relaxations from its two sides gave the structures before and after it. Those could stop at 0.05 eV/Å, so either may be a shelf and no true minimum.", "top_above_the_reactants_eV": {"covered": {"r²SCAN+rVV10": 0.11, "optB88-vdW": 0.52, "RPBE": 1.39}, "clean": {"rev-vdW-DF2": 0.05, "r²SCAN+rVV10": 0.06, "optB88-vdW": 0.07, "RPBE": 0.07}}, "top_above_the_free_molecule_eV": {"covered": {"r²SCAN+rVV10": -0.09, "optB88-vdW": 0.24, "RPBE": 1.51, "signs": "differ"}, "clean": {"rev-vdW-DF2": -0.76, "r²SCAN+rVV10": -0.85, "optB88-vdW": -0.58, "RPBE": -0.13}}, "top_above_the_products_eV": {"covered": {"optB88-vdW": 0.96, "RPBE": 1.32}, "clean": {"rev-vdW-DF2": 0.48, "r²SCAN+rVV10": 0.59, "optB88-vdW": 0.57, "RPBE": 0.46}}, "reaction_energy_eV": {"covered": {"rev-vdW-DF2": -0.47, "r²SCAN+rVV10": -0.63, "optB88-vdW": -0.43, "RPBE": 0.08, "range": "0.71 eV, 176% of their mean size (0.20 eV without RPBE)", "signs": "differ, but only by RPBE's"}, "clean": {"rev-vdW-DF2": -0.43, "r²SCAN+rVV10": -0.53, "optB88-vdW": -0.5, "RPBE": -0.39}}, "rise_of_the_top_from_the_clean_face_eV": {"r²SCAN+rVV10": 0.76, "optB88-vdW": 0.83, "RPBE": 1.64, "signs": "agree"}, "rates": {"about": "By transition-state theory, at kT/h over the highest in free energy of the top and the two sides, with no tunnelling, diffusion or count of equivalent paths. Where two fragments meet, a constant is per site, and is to be multiplied by both coverages. The adsorbate's atoms vibrate harmonically on a rigid slab, with imaginary modes and those under 50 cm⁻¹ raised to that, which understates the entropy of what is loosely bound. They leave out the layer's own vibrations and the entropy of its arrangements.", "°C": [200, 300, 400], "forward": {"rev-vdW-DF2_zero_point_change_to_the_top_eV": -0.03, "rev-vdW-DF2_prefactor_over_the_top_at_300_°C_per_s": "2.1e+10", "log10_rate_constant_per_s": {"rev-vdW-DF2": [7.9, 8.3, 8.5], "r²SCAN+rVV10": [9.5, 9.6, 9.7], "optB88-vdW": [5.1, 6.0, 6.6], "RPBE": [-4.1, -1.7, 0.1], "range": [13.6, 11.3, 9.6], "range_without_RPBE": [4.4, 3.6, 3.1]}}, "backward": {"rev-vdW-DF2_zero_point_change_to_the_top_eV": -0.04, "rev-vdW-DF2_prefactor_over_the_top_at_300_°C_per_s": "3.9e+12", "log10_rate_constant_per_s": {"rev-vdW-DF2": [5.2, 6.5, 7.4], "r²SCAN+rVV10": [5.2, 6.5, 7.4], "optB88-vdW": [2.9, 4.6, 5.8], "RPBE": [-1.0, 1.4, 3.1], "range": [6.2, 5.1, 4.3], "range_without_RPBE": [2.3, 1.9, 1.6]}}, "from_the_gas": {"about": "Of an ideal gas that is trapped at every collision, and then either leaves or takes this step, on 15 sites a nm². It assumes a free way to where the path begins, which may be a ready hole in the layer, so the real chance may be orders of magnitude lower.", "collisions_per_site_and_s_at_10_Pa": [14000.0, 13000.0, 12000.0], "log10_chance_per_collision_if_the_way_in_is_free": {"rev-vdW-DF2": [-4.2, -4.0, -3.8], "r²SCAN+rVV10": [-2.6, -2.7, -2.7], "optB88-vdW": [-6.2, -5.6, -5.2], "RPBE": [-19.7, -16.8, -14.7], "range": [17.1, 14.1, 12.0], "range_without_RPBE": [3.6, 2.9, 2.5]}}}, "in_rev-vdW-DF2": {"apart": {"SiH4*": "it lies clear of the slab", "H*": "H to 1 Si and 1 Ta", "SiH3*": "Si to 1 Si"}, "along_the_path": {"before": {"eV_against_the_top_on_the_structures_mesh": -0.06, "parting_Si1–H3_Å": 1.75, "bonded": "Si to 1 Si and 2 Ta; H to 1 Ta (×2)"}, "top": {"eV_against_the_top_on_the_structures_mesh": 0.0, "parting_Si1–H3_Å": 2.19, "bonded": "Si to 2 Ta; H to 1 Ta (×2)"}, "after": {"eV_against_the_top_on_the_structures_mesh": -0.05, "parting_Si1–H3_Å": 2.58, "bonded": "Si to 2 Ta; H to 2 Ta; H to 1 Ta"}}, "at_the_top": {"bonds_to_the_slab_Å": {"Si1–Ta(s)": [2.56, 2.73], "H3–Ta(s)": [1.8], "H5–Ta(s)": [1.86]}, "own_bonds_Å": {"Si1–H2": 1.52, "Si1–H4": 1.5, "Si1–H5": 1.66}, "bader_charge_e": -0.83, "bader_charges_e": {"Si1": 1.44, "H2": -0.66, "H3": -0.38, "H4": -0.64, "H5": -0.6}, "work_function_eV": {"the_layer_alone": 3.04, "with_it": 2.98}, "wavenumbers_cm-1": "311i 147 250 301 421 511 597 714 731 924 1289 1559 1803 1976 2101", "to_the_nearest_spectators_Å": ["H4–H(l) 2.17", "H3–O(l) 2.27", "H3–O(l) 2.39"], "structure_Å": "Si1 0.00 0.00 -0.16; H2 -0.53 -1.17 0.65; H3 1.55 -1.48 -0.64; H4 0.15 1.03 0.93; H5 -1.47 0.68 -0.50; Ta(s) -1.51 0.62 -2.35; Ta(s) 1.68 -0.37 -2.06; H(l) 0.68 3.13 0.96; O(l) 1.49 -3.58 0.20; O(l) 3.66 -2.18 0.21"}}, "notes": ["SiH4* is bound differently on the clean face (Si to 1 Si and 2 Ta; H to 1 Ta (×2)), so the two faces' values are of unlike states.", "In RPBE the reactant lies above the free molecule at this structure, so barriers and rates from that state mean little there."], "doubts": ["The barrier to getting through the layer from the gas has no estimate here, and may be what limits this step.", "Some of these results are doubtful; see the notes after them."], "notes_on_the_results": {"doubts": ["SiH4*, with the layer, moves an atom of the slab by about 1.44 Å, so it doesn't simply lie on the face as that was cut.", "In rev-vdW-DF2 3 of 7 starts of SiH4* didn't stay as they were. The lowest of those became SiH3* + H*, 0.25 eV above the given state, which may be short-lived.", "On PET-MAD 30 of 112 starts of SiH4* broke up, so it may split where it reaches the slab, as most of those starts put it in a ready hole in the layer. Its state is only the lowest that stayed whole.", "In rev-vdW-DF2 2 of 4 starts of SiH4* on the clean face didn't stay as they were. The lowest of those became SiH3* + H*, 0.23 eV above the given state, which may be short-lived.", "H*, with the layer, moves an atom of the slab by about 1.41 Å, so it doesn't simply lie on the face as that was cut.", "SiH3*, with the layer, moves an atom of the slab by about 1.44 Å, so it doesn't simply lie on the face as that was cut.", "The top, with the layer, moves an atom of the slab by about 1.29 Å, so it doesn't simply lie on the face as that was cut."]}, "run_times": ["a search for a fragment's layers with the learned potential PET-MAD (197 atoms): 11,168 s on 16 vCPUs (AMD EPYC).", "anneals by molecular dynamics, and relaxations with a learned potential, and not DFT (147 atoms): 72 s on one shared H100.", "relaxations with a learned potential, and not DFT (147 atoms): 4 s on one shared H100.", "rev-vdW-DF2 relaxation of a slab in our DFT code, 5 runs (147 atoms): 308 to 552 s each on 16 vCPUs (AMD EPYC).", "rev-vdW-DF2 single point on a slab in our DFT code, with a search for lower electronic states, 5 runs (147 to 152 atoms): 45 to 1,061 s each on 16 vCPUs (AMD EPYC, Intel Xeon).", "a search for a fragment's poses with the learned potential PET-MAD (92 atoms): 251 s on 16 vCPUs (AMD EPYC).", "a search for a step's saddles with the learned potential PET-MAD, 2 runs (92 to 152 atoms): 328 to 2,547 s each on 16 vCPUs (AMD EPYC).", "a search for a fragment's poses among spectators with the learned potential PET-MAD (152 atoms): 2,176 s on 16 vCPUs (AMD EPYC).", "rev-vdW-DF2 search for a saddle and its ends in our DFT code, with the learned potential PET-MAD choosing the steps (152 atoms): 748 s on 16 vCPUs (AMD EPYC).", "r²SCAN+rVV10 single point on a slab in our DFT code, with a search for lower electronic states, 3 runs (147 to 152 atoms): 212 to 293 s each on 16 vCPUs (AMD EPYC).", "optB88-vdW single point on a slab in our DFT code, with a search for lower electronic states, 3 runs (147 to 152 atoms): 111 to 154 s each on 16 vCPUs (AMD EPYC, Intel Xeon).", "RPBE single point on a slab in our DFT code, with a search for lower electronic states, 3 runs (147 to 152 atoms): 90 to 100 s each on 16 vCPUs (AMD EPYC, Intel Xeon).", "rev-vdW-DF2 force constants of an adsorbate by finite differences in our DFT code (152 atoms): 899 s on 16 vCPUs (Intel Xeon)."]}